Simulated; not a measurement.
{"material": "amorphous SiO₂/largely crystalline HfO₂ with an oxide layer of 50% Dy and 50% Mg", "family": "dipole layers between amorphous silica and largely crystalline hafnia", "design": {"dopant": "Mg", "codopant": "Dy", "share": 50}, "added_cations_1e14_per_cm2": {"Dy": 3.63, "Mg": 3.63}, "method": "Learned potentials made this structure. NEP89 quenched the two films, and PET-MAD relaxed them, and then, with every mass set to 25 u, melted the middle of the stack at 5000 K, held it at 3200 K for 4.5 ps, cooled it to 1400 K in 9 ps and then to 100 K, and relaxed it. r²SCAN in our DFT code at 500 eV (PAW, Γ point, dipole correction) then relaxed it for up to 12 steps, towards 0.12 eV/Å. Atoms tagged 0 stayed where the potentials put them, and those tagged 2 moved as one body. The undoped stacks' and crystalline oxides' values were calculated beforehand in our DFT code, with the same PAW files. A threshold shift is the vacuum step of a blank, which is the same stack with a layer of HfO₂, less this stack's. The learned potential is poor for open 4f shells, so it melted Y in place of Dy, and only the DFT relaxation tells the two apart. There Dy is trivalent, with its 4f electrons held in the core, so their levels are left out of the gap.", "check_against_measurements": "This method missed its check: for six elements, differences between mean shifts were 0.32 V off, where 0.25 was allowed and predicting no change gives 0.44. That supports a large change's direction, and not its size. The other quantities are unchecked. Measured with Dy alone, in other stacks: about −0.25 V from a 1 nm cap, of which an unknown share reached the interface (Van Elshocht et al., Journal of Vacuum Science and Technology B 27, 209, 2009).", "limits": "There is no silicon channel, gate metal or fixed charge, and the layer was put at the interface by hand. The potentials have no explicit long-range electrostatics. PET-MAD's energies favour large dipoles more than r²SCAN's do, so it probably exaggerates differences between layers. The slab's free faces can set its gap. The melt's height is fixed by an assumed volume for each oxide, which the added thickness mostly repeats.", "note": "This is one small glass. Its step scatters from glass to glass by 0.6 to 1.2 V, depending on the layer, so only the mean of many is a prediction. A state's shares are as our DFT code divides it among the atoms, and another division would give other shares.", "caution": "Some of these results are doubtful; see the notes after them.", "zero_of_the_shifts": "The blank only adds HfO₂ to HfO₂, which should shift nothing, yet its vacuum step lies 0.26 ± 0.05 V from that of the stack with no layer, for an unknown cause. So the zero of these shifts is unsure by about that much, and those from the blank were mostly more negative than the measured ones.", "threshold_shift_of_all_cells_V": {"mean": -0.388, "standard_error": 0.078, "cells": 128, "mean_from_the_stack_with_no_layer": -0.124}, "r2SCAN": {"vacuum_step_hafnia_less_silica_eV": -1.224, "slab_gap_eV": 4.391, "highest_filled_state_shares": {"O": 0.95, "Si": 0.0, "Hf": 0.05, "Dy": 0.0, "Mg": 0.0}, "lowest_empty_state_shares": {"O": 0.44, "Si": 0.0, "Hf": 0.52, "Dy": 0.01, "Mg": 0.03}, "threshold_shift_V": -0.437, "largest_force_left_eV_per_angstrom": 0.091, "dopants": {"Dy": {"effective_coordination_number": 5.76, "oxygen_bond_angstrom": 2.314, "share_of_its_oxygens_on_Si": 0.3, "share_of_its_oxygens_on_Hf": 0.8}, "Mg": {"effective_coordination_number": 3.9, "oxygen_bond_angstrom": 2.003, "share_of_its_oxygens_on_Si": 0.43, "share_of_its_oxygens_on_Hf": 0.71}}, "Si_O_Si_bridges": 41, "oxygens_on_one_Si": 14, "O_O_bonds": 0}, "structure_from_the_learned_potentials": {"cell_angstrom": [10.5, 10.5, 29.0], "elements": "O O O O O O Si O O O O Si O Si O O O O O O Si Si O O O Si O O Si Si O O Si O O O Si Si O O O Si O Si O Si O O O O O Si Si Si O O Si Si O Si O Si O Si O O O Si O O O Si O Hf Hf O O Hf O Hf Hf O O Hf O O Hf O O O O O Hf Hf Hf O O O O O O Hf O Hf O O O Hf O Hf O Hf Hf Hf O O Hf O O O O O O Hf O O O O O O O O Hf O O O Hf Hf O O Hf Hf O O Dy O O O Dy O Dy Dy O Mg O Mg O O O Mg Mg O", "tags": "011100101001001010101011100101000010110010110100011001110010010011011101122211221122222221111111222122221222111221111121211112221121122121222111111111111111111111", "positions_angstrom": [[5.513, 0.102, 5.728], [9.908, 0.559, 10.094], [2.15, 2.188, 11.467], [6.139, 7.227, 10.552], [1.048, 9.253, 6.491], [4.401, 6.578, 8.616], [4.357, 3.677, 9.856], [0.268, 1.223, 5.686], [4.355, 0.387, 12.214], [9.171, 1.807, 7.672], [7.974, 6.078, 5.558], [3.659, 10.045, 15.608], [6.774, 4.021, 6.537], [9.333, 6.546, 8.3], [6.804, 1.29, 12.624], [2.059, 8.61, 8.805], [9.322, 8.814, 11.337], [5.366, 3.629, 8.618], [9.328, 6.59, 9.924], [2.837, 3.448, 9.178], [5.008, 7.736, 9.554], [8.251, 4.642, 6.337], [4.455, 4.784, 11.012], [7.879, 6.915, 12.298], [10.473, 1.452, 15.402], [6.03, 10.327, 8.742], [4.247, 4.987, 6.574], [6.299, 0.14, 10.279], [10.263, 1.562, 8.825], [2.521, 9.264, 10.172], [8.074, 7.434, 7.745], [4.642, 2.486, 6.319], [9.298, 1.867, 6.052], [9.106, 3.44, 5.615], [10.224, 0.354, 12.807], [2.879, 0.58, 6.226], [5.991, 0.14, 11.883], [1.168, 5.519, 12.536], [4.71, 0.629, 8.201], [7.489, 8.835, 5.631], [5.218, 9.833, 15.149], [4.408, 0.924, 6.611], [3.861, 8.405, 10.534], [3.526, 1.285, 11.123], [7.22, 0.104, 7.688], [7.001, 2.218, 16.485], [5.75, 8.758, 8.504], [9.016, 5.047, 7.726], [2.831, 7.26, 6.67], [3.8, 3.159, 13.528], [1.31, 9.359, 11.246], [1.318, 0.357, 6.607], [1.547, 7.996, 7.397], [1.626, 3.332, 10.3], [7.076, 0.694, 17.109], [1.295, 4.644, 11.154], [7.268, 7.373, 6.312], [4.265, 6.544, 6.994], [6.432, 9.177, 12.402], [5.257, 3.793, 7.006], [1.049, 0.831, 8.144], [6.401, 7.578, 12.117], [5.643, 7.14, 6.352], [7.098, 10.354, 6.076], [4.665, 2.285, 10.632], [2.981, 0.288, 10.0], [0.276, 7.023, 7.68], [10.321, 10.094, 11.367], [8.087, 3.186, 17.251], [0.273, 2.926, 9.53], [8.124, 0.929, 5.414], [9.241, 7.197, 11.442], [6.954, 5.506, 17.967], [0.451, 1.82, 23.155], [0.452, 7.074, 23.153], [5.704, 2.973, 23.577], [1.021, 4.512, 13.814], [7.586, 0.253, 19.188], [9.205, 8.224, 23.578], [9.202, 9.66, 22.049], [0.499, 0.423, 19.318], [9.274, 9.824, 19.913], [2.196, 8.222, 23.579], [7.451, 7.076, 23.158], [7.451, 0.57, 21.569], [3.951, 0.57, 21.566], [2.202, 4.409, 22.056], [5.702, 8.224, 23.586], [9.202, 5.782, 23.527], [5.5, 4.44, 19.917], [5.663, 10.11, 19.952], [7.075, 8.999, 18.144], [6.976, 9.381, 15.96], [4.314, 5.063, 13.025], [3.967, 9.431, 18.986], [9.7, 6.926, 18.893], [7.455, 3.296, 21.762], [3.951, 5.822, 21.571], [0.454, 5.813, 21.574], [0.125, 4.547, 17.52], [0.453, 3.287, 21.764], [3.951, 7.072, 23.158], [5.698, 0.532, 23.523], [2.2, 9.657, 22.048], [6.674, 2.071, 19.395], [0.451, 8.537, 21.755], [2.204, 5.78, 23.528], [5.703, 4.413, 22.052], [1.038, 7.487, 15.867], [0.529, 7.976, 17.676], [1.83, 6.538, 18.377], [5.701, 9.661, 22.054], [9.205, 4.411, 22.055], [7.375, 3.915, 19.139], [4.404, 7.477, 19.066], [9.177, 4.321, 19.917], [3.439, 2.484, 17.226], [3.764, 4.622, 17.552], [2.199, 2.969, 23.584], [3.774, 5.996, 15.028], [3.952, 3.295, 21.767], [0.655, 9.934, 17.534], [3.945, 1.154, 18.571], [3.862, 5.63, 19.353], [5.494, 2.891, 16.597], [9.2, 0.53, 23.522], [3.952, 8.544, 21.769], [0.451, 0.563, 21.57], [6.762, 7.356, 16.098], [9.22, 8.263, 16.69], [7.45, 5.823, 21.574], [3.292, 1.147, 15.672], [7.923, 7.263, 17.85], [9.202, 2.972, 23.582], [5.7, 5.782, 23.526], [2.609, 9.38, 14.557], [7.452, 1.826, 23.151], [0.404, 5.31, 19.358], [7.451, 8.544, 21.767], [2.2, 0.527, 23.52], [3.95, 1.822, 23.152], [10.385, 2.572, 17.111], [2.16, 9.679, 19.861], [2.21, 4.545, 19.973], [1.95, 5.469, 16.153], [9.389, 1.438, 18.557], [5.194, 7.028, 13.024], [1.864, 3.25, 16.094], [1.813, 2.425, 14.092], [1.408, 2.002, 18.334], [0.057, 9.677, 15.156], [5.636, 5.364, 16.026], [3.558, 9.335, 17.071], [3.431, 7.698, 13.876], [7.378, 2.129, 14.939], [8.466, 1.028, 13.718], [10.44, 6.564, 12.33], [8.41, 9.857, 14.727], [2.555, 6.332, 12.731], [4.9, 1.661, 20.132], [5.786, 2.582, 13.83], [5.958, 4.556, 14.054]]}, "structure_after_r2SCAN": {"cell_angstrom": [10.5, 10.5, 29.0], "elements": "O O O O O O Si O O O O Si O Si O O O O O O Si Si O O O Si O O Si Si O O Si O O O Si Si O O O Si O Si O Si O O O O O Si Si Si O O Si Si O Si O Si O Si O O O Si O O O Si O Hf Hf O O Hf O Hf Hf O O Hf O O Hf O O O O O Hf Hf Hf O O O O O O Hf O Hf O O O Hf O Hf O Hf Hf Hf O O Hf O O O O O O Hf O O O O O O O O Hf O O O Hf Hf O O Hf Hf O O Dy O O O Dy O Dy Dy O Mg O Mg O O O Mg Mg O", "tags": "011100101001001010101011100101000010110010110100011001110010010011011101122211221122222221111111222122221222111221111121211112221121122121222111111111111111111111", "positions_angstrom": [[5.513, 0.102, 5.728], [9.909, 0.524, 10.06], [2.179, 2.168, 11.452], [6.195, 7.21, 10.51], [1.048, 9.253, 6.491], [4.401, 6.578, 8.616], [4.355, 3.691, 9.842], [0.268, 1.223, 5.686], [4.409, 0.381, 12.184], [9.171, 1.807, 7.672], [7.974, 6.078, 5.558], [3.8, 10.047, 15.407], [6.774, 4.021, 6.537], [9.333, 6.546, 8.3], [6.877, 1.283, 12.55], [2.059, 8.61, 8.805], [9.383, 8.785, 11.317], [5.366, 3.629, 8.618], [9.347, 6.564, 9.919], [2.837, 3.448, 9.178], [5.034, 7.722, 9.548], [8.251, 4.642, 6.337], [4.463, 4.83, 10.949], [7.923, 6.902, 12.281], [10.631, 1.422, 15.256], [6.03, 10.327, 8.742], [4.247, 4.987, 6.574], [6.326, 0.161, 10.257], [10.263, 1.562, 8.825], [2.565, 9.254, 10.158], [8.074, 7.434, 7.745], [4.642, 2.486, 6.319], [9.298, 1.867, 6.052], [9.106, 3.44, 5.615], [10.321, 0.354, 12.733], [2.879, 0.58, 6.226], [6.039, 0.13, 11.856], [1.228, 5.512, 12.505], [4.71, 0.629, 8.201], [7.489, 8.835, 5.631], [5.351, 9.837, 14.936], [4.408, 0.924, 6.611], [3.898, 8.395, 10.53], [3.571, 1.278, 11.103], [7.22, 0.104, 7.688], [7.184, 2.2, 16.312], [5.75, 8.758, 8.504], [9.016, 5.047, 7.726], [2.831, 7.26, 6.67], [3.91, 3.161, 13.451], [1.358, 9.342, 11.226], [1.318, 0.357, 6.607], [1.547, 7.996, 7.397], [1.638, 3.311, 10.294], [7.238, 0.661, 16.894], [1.316, 4.627, 11.133], [7.268, 7.373, 6.312], [4.265, 6.544, 6.994], [6.517, 9.173, 12.342], [5.257, 3.793, 7.006], [1.049, 0.831, 8.144], [6.456, 7.575, 12.071], [5.643, 7.14, 6.352], [7.098, 10.354, 6.076], [4.68, 2.313, 10.632], [3.023, 0.28, 9.986], [0.276, 7.023, 7.68], [10.373, 10.069, 11.316], [8.298, 3.131, 17.087], [0.269, 2.911, 9.552], [8.124, 0.929, 5.414], [9.284, 7.172, 11.433], [7.19, 5.467, 17.772], [0.654, 1.708, 22.91], [0.655, 6.962, 22.908], [5.908, 2.861, 23.331], [1.163, 4.494, 13.779], [7.798, 0.186, 18.963], [9.409, 8.112, 23.332], [9.406, 9.548, 21.804], [0.698, 0.354, 19.098], [9.48, 9.73, 19.678], [2.4, 8.11, 23.334], [7.654, 6.964, 22.913], [7.654, 0.458, 21.323], [4.154, 0.458, 21.321], [2.405, 4.297, 21.811], [5.905, 8.112, 23.34], [9.405, 5.67, 23.281], [5.678, 4.356, 19.677], [5.867, 10.02, 19.706], [7.312, 8.945, 17.901], [7.093, 9.351, 15.755], [4.386, 5.069, 12.964], [4.164, 9.353, 18.753], [9.926, 6.895, 18.664], [7.658, 3.184, 21.516], [4.155, 5.71, 21.326], [0.658, 5.701, 21.328], [0.292, 4.515, 17.312], [0.656, 3.175, 21.519], [4.154, 6.96, 22.912], [5.902, 0.42, 23.278], [2.404, 9.545, 21.803], [6.88, 2.006, 19.176], [0.655, 8.425, 21.51], [2.408, 5.668, 23.282], [5.906, 4.301, 21.807], [1.297, 7.462, 15.654], [0.776, 7.945, 17.456], [2.04, 6.473, 18.164], [5.904, 9.549, 21.809], [9.409, 4.299, 21.81], [7.571, 3.866, 18.939], [4.602, 7.401, 18.803], [9.394, 4.232, 19.689], [3.596, 2.448, 17.068], [3.945, 4.573, 17.337], [2.403, 2.857, 23.339], [3.913, 5.973, 14.907], [4.155, 3.183, 21.522], [0.855, 9.909, 17.292], [4.116, 1.064, 18.352], [4.048, 5.559, 19.13], [5.686, 2.874, 16.444], [9.404, 0.418, 23.276], [4.156, 8.432, 21.523], [0.654, 0.451, 21.325], [6.957, 7.321, 15.88], [9.483, 8.194, 16.438], [7.654, 5.711, 21.328], [3.463, 1.144, 15.508], [8.169, 7.218, 17.584], [9.405, 2.86, 23.336], [5.903, 5.67, 23.281], [2.71, 9.435, 14.373], [7.655, 1.714, 22.906], [0.592, 5.274, 19.138], [7.654, 8.432, 21.522], [2.404, 0.415, 23.275], [4.154, 1.71, 22.907], [10.548, 2.535, 16.945], [2.34, 9.549, 19.611], [2.402, 4.464, 19.735], [2.093, 5.396, 15.984], [9.576, 1.348, 18.358], [5.235, 7.053, 12.96], [2.013, 3.182, 15.964], [1.931, 2.357, 13.974], [1.581, 1.966, 18.183], [0.197, 9.647, 14.982], [5.8, 5.361, 15.877], [3.727, 9.277, 16.844], [3.456, 7.683, 13.81], [7.567, 2.2, 14.772], [8.582, 1.028, 13.582], [10.47, 6.523, 12.326], [8.536, 9.854, 14.58], [2.599, 6.344, 12.652], [5.114, 1.557, 19.886], [5.927, 2.618, 13.71], [6.084, 4.578, 13.894]]}, "notes_on_the_results": {"known_limit": "Where our DFT code holds a lanthanide's 4f shell in the core, it uses pslibrary's PAW files with an added f projector. That projector was set by agreement with VASP, so a repeat in VASP isn't wholly independent. "}, "run_times": ["melt and quench of 2 cells with the learned potential PET-MAD, 64 runs (162 atoms): 2,444 to 7,464 s each on 4 vCPUs (AMD EPYC, Intel Xeon).", "r²SCAN relaxation in our DFT code, 128 runs (162 atoms): 111 to 1,557 s each on 16 vCPUs (AMD EPYC, Intel Xeon).", "HSE06 single point in our DFT code, 4 runs (162 atoms): 434 to 1,188 s each on 16 vCPUs (AMD EPYC, Intel Xeon)."]}